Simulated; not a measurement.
{"conductor": "Mo (bcc)", "boundary": "Σ11 (332)[1-10] symmetric tilt boundary", "disorientation_deg": 50.5, "guest": "Si", "series": ["The resistance that guests add to the Σ11 (332)[1-10] symmetric tilt boundary of Mo (bcc)", "The resistance that Si adds to conductors' grain boundaries"], "method": "Landauer transmission at zero bias between two semi-infinite perfect crystals, from plane-wave PAW DFT in our DFT code, in r²SCAN, PBEsol and LAK (the meta-GGA of Lebeda, Aschebrock and Kümmel), all on one structure. The junction's potential comes from a slab of 72 atoms, with about 15 Å or more of each crystal, k-points that span 38 Å or more, a Gaussian smearing of 0.1 eV and no search for lower electronic states. Each crystal's potential comes from a bulk run of its own. The plane waves fade out smoothly around 450 eV in r²SCAN, 300 eV in PBEsol and 570 eV in LAK. The conductance per area, G, is averaged over the electrons' energies at 300 K, with the atoms at rest, and is summed over 1,149 inequivalent k-points in r²SCAN, which the program refined. With G₁ and G₂ the perfect crystals' ballistic conductances, the specific resistance is 1/G − (1/G₁ + 1/G₂)/2, a formula that takes the arriving electrons' directions to be randomised. 1 fΩ m² is 10⁻¹⁵ Ω m². Those sizes and methods are of the cell with 4.3 guests per nm². The clean boundary has the same cutoffs, in its own repeat.", "structure_found_by": "The clean boundary is flat, ordered and at 0 K. 5,443 trials on interatomic potentials, ranked by the learned potential PET-MAD, proposed its forms. r²SCAN relaxed the best in a periodic bicrystal, whose boundaries are about 13 Å apart, and this is the lowest that ended soundly, or the simplest that ties with it. It was then set between two perfect crystals at r²SCAN's lattice, which were held at the offset of that bicrystal's grains, and r²SCAN relaxed the 19 Å between them again, in a slab with about 7 Å or more of each. At 1.07 guests per nm², a learned potential proposed the guest's sites, r²SCAN relaxed 7 of them, and the lowest sound one was taken. Each denser cell starts from that site in a smaller repeat, with no new search, so it needn't be the lowest form at its coverage, and whether it would form wasn't calculated. Every cell was relaxed as a bicrystal with guests at one of its two boundaries, whose grains could part and slide, and then between perfect crystals as the clean one was. The guests are an ordered array, and not a random one. The dilute guest had no moment over 0.1 μB, so no cell has spin.", "tests": "On 15 ordered grain boundaries in 11 conductors, 25 Å of each crystal in the slab changed the resistance by at most 0.5%. Relaxing a region about 10 Å thicker around each of those boundaries changed its resistance by at most 2%. As a second code, SIESTA with TBtrans repeated 200 of our smaller ordered boundaries in PBEsol, on the same structures and by the same formula. Of those, 95 had a guest, and 183 were drawn at random. It gave no result on 2 more. Our DFT code's whole resistance differed from SIESTA's by a median 1.3%, and by at most 20%. In seven null tests, in which the guest was the host's own atom in a shaken supercell, the resistance came within 1.5% of the clean boundary's, and our margin for a real change is twice that. Without the refined run, what the guests add in the main method moved by a median 0.2% of the clean boundary's resistance, and by at most 3%, in 51 cells of 19 cases. A null test at copper's coherent twin was then 3.6% off, so without that run the margin is 7% at a boundary that reflects under a tenth.", "lab_check": "We found no usable measurement of what a known amount of an impurity adds to a boundary's resistance. On elemental metals' clean boundaries this method missed its lab check, as in earlier studies, since real polycrystals resisted up to several times as much.", "the_dilute_site": {"about": "In r²SCAN, PBEsol and RPBE, on r²SCAN's structures, scaled to each method's lattice, at a fixed length and at 0 K. A negative energy favours the boundary over the guest's lowest site in the bulk. In 20 tests, twice the area moved such an energy by about 0.04 eV on average (3 to 6% of the mean size), and by 0.2 eV at most. The lab check above isn't of these energies.", "sort": "in place of Mo", "distance_from_the_boundary's_plane_A": 0.66, "segregation_energy_eV": {"r²SCAN": -0.68, "PBEsol": -0.51, "RPBE": -0.57}}, "by_coverage": [{"guests_per_nm2": 1.07, "guests'_spacing_along_their_rows_and_between_those_A": [10.3, 9.0], "doubts": ["Some of these results are doubtful; see the notes after them."], "results": {"r²SCAN": {"specific_resistance_fOhm_m2": 0.843, "conductance_per_fOhm_m2": 0.5973, "perfect_crystal's_ballistic_conductance_per_fOhm_m2": 1.2, "percent_of_channels_reflected": 50.4, "program's_estimate_of_the_k_sum's_error_in_the_conductance_percent": 0.8}, "PBEsol": {"specific_resistance_fOhm_m2": 0.813, "conductance_per_fOhm_m2": 0.6192, "perfect_crystal's_ballistic_conductance_per_fOhm_m2": 1.25, "percent_of_channels_reflected": 50.4, "program's_estimate_of_the_k_sum's_error_in_the_conductance_percent": 0.9}, "LAK": {"specific_resistance_fOhm_m2": 0.885, "conductance_per_fOhm_m2": 0.5718, "perfect_crystal's_ballistic_conductance_per_fOhm_m2": 1.16, "percent_of_channels_reflected": 50.6, "program's_estimate_of_the_k_sum's_error_in_the_conductance_percent": 0.8}}, "clean_boundary's_specific_resistance_fOhm_m2": {"r²SCAN": 0.914, "PBEsol": 0.885, "LAK": 0.957}, "added_resistance_fOhm_m2": {"r²SCAN": -0.071, "PBEsol": -0.072, "LAK": -0.072}, "added_as_percent_of_the_clean": {"r²SCAN": -8, "PBEsol": -8, "LAK": -8}, "agreement": "All 3 methods with a value have it lower the resistance, by 8%.", "in_r²SCAN": {"guest's_neighbours_within_1.25_times_its_shortest_bonds_A": {"Mo": [2.51, 2.53, 2.6, 2.67, 2.67, 2.67, 2.88, 2.89, 2.89, 2.9]}, "widening_over_the_clean_boundary_A": -0.05, "grains'_slide_from_the_start_A": 0.13, "largest_change_in_a_distance_under_3.5_A_from_the_start_A": 0.12, "guest's_Bader_charge_e": -0.64}, "notes_on_the_results": {"doubts": ["In r²SCAN and PBEsol and LAK this cell or the clean one lacks the second, refined self-consistent run, so their difference is less sure.", "In the transmission's longer slab r²SCAN leaves a force of 0.13 eV/Å on a relaxed atom."]}}, {"guests_per_nm2": 4.3, "guests'_spacing_along_their_rows_and_between_those_A": [4.5, 5.2], "doubts": ["Some of these results are doubtful; see the notes after them."], "results": {"r²SCAN": {"specific_resistance_fOhm_m2": 1.01, "conductance_per_fOhm_m2": 0.5431, "perfect_crystal's_ballistic_conductance_per_fOhm_m2": 1.2, "percent_of_channels_reflected": 54.9, "program's_estimate_of_the_k_sum's_error_in_the_conductance_percent": 0.7}, "PBEsol": {"specific_resistance_fOhm_m2": 0.963, "conductance_per_fOhm_m2": 0.5663, "perfect_crystal's_ballistic_conductance_per_fOhm_m2": 1.25, "percent_of_channels_reflected": 54.5, "program's_estimate_of_the_k_sum's_error_in_the_conductance_percent": 0.8}, "LAK": {"specific_resistance_fOhm_m2": 1.08, "conductance_per_fOhm_m2": 0.5155, "perfect_crystal's_ballistic_conductance_per_fOhm_m2": 1.16, "percent_of_channels_reflected": 55.4, "program's_estimate_of_the_k_sum's_error_in_the_conductance_percent": 0.7}}, "clean_boundary's_specific_resistance_fOhm_m2": {"r²SCAN": 0.914, "PBEsol": 0.885, "LAK": 0.957}, "added_resistance_fOhm_m2": {"r²SCAN": 0.097, "PBEsol": 0.078, "LAK": 0.118}, "added_as_percent_of_the_clean": {"r²SCAN": 11, "PBEsol": 9, "LAK": 12}, "agreement": "All 3 methods with a value have it raise the resistance, by 9% to 12%.", "in_r²SCAN": {"guest's_neighbours_within_1.25_times_its_shortest_bonds_A": {"Mo": [2.48, 2.48, 2.63, 2.63, 2.65, 2.65, 2.73, 2.74, 3.03, 3.03]}, "widening_over_the_clean_boundary_A": -0.19, "grains'_slide_from_the_start_A": 0.47, "largest_change_in_a_distance_under_3.5_A_from_the_start_A": 0.24, "guest's_Bader_charge_e": -0.58}, "notes_on_the_results": {"doubts": ["From its start at the searched site the grains slid by 0.5 Å, and neighbours' distances changed by up to 0.2 Å. So the boundary has changed its form, and the added resistance includes that.", "In r²SCAN and PBEsol and LAK this cell or the clean one lacks the second, refined self-consistent run, so their difference is less sure.", "In the transmission's longer slab r²SCAN leaves a force of 0.14 eV/Å on a relaxed atom."]}}], "the_boundary": {"about": "In r²SCAN, for the clean boundary in the periodic bicrystal. A bond joins atoms within 3.8 Å. An atom is disturbed if its neighbours lie, as a root mean square, over a tenth of the shortest bond from their places in either grain.", "lattice_constants_A": [3.151, 3.151, 3.151], "energy_J_m2": 1.934, "excess_volume_A3_per_A2": 0.22, "repeat's_area_A2": 23.3, "the_boundary's_plane_is": "a glide plane", "disturbed_atoms_per_nm2": 25.8, "net_bonds_missing_per_nm2": 0.0, "shortest_distances_A": {"bicrystal": {"Mo–Mo": 2.53}, "bulk": {"Mo–Mo": 2.73}}}, "structure_at_4.3_guests_per_nm2": {"guest's_place_among_the_atoms_between_counted_from_0": 12, "repeat_in_the_plane_A": [[4.4559, 0.0, 0.0], [0.0, 5.225, 0.0]], "lower_crystal": {"fills_the_heights_below_A": 3.475, "vectors_A": [[-4.4559, 0.0, 0.0], [0.0, -5.225, 0.0], [2.2279, -1.425, 0.6717]], "atoms_A": [["Mo", 2.254, 3.912, 6.498]]}, "atoms_between_A": [["Mo", 2.254, 4.379, 3.814], ["Mo", 0.027, 2.963, 4.488], ["Mo", 2.256, 1.536, 5.163], ["Mo", 0.027, 0.11, 5.827], ["Mo", 2.255, 3.909, 6.501], ["Mo", 0.031, 2.494, 7.16], ["Mo", 2.253, 1.059, 7.861], ["Mo", 0.025, 4.871, 8.485], ["Mo", 2.272, 3.419, 9.194], ["Mo", 0.029, 1.999, 9.809], ["Mo", 2.242, 0.569, 10.649], ["Mo", 0.054, 4.371, 11.018], ["Si", 4.277, 1.498, 12.225], ["Mo", 2.048, 2.902, 12.226], ["Mo", 4.047, 4.372, 13.436], ["Mo", 1.855, 0.567, 13.798], ["Mo", 4.07, 1.997, 14.643], ["Mo", 1.827, 3.415, 15.252], ["Mo", 4.075, 4.867, 15.965], ["Mo", 1.846, 1.054, 16.589], ["Mo", 4.067, 2.49, 17.287], ["Mo", 1.845, 3.902, 17.951], ["Mo", 4.072, 0.109, 18.624], ["Mo", 1.843, 1.537, 19.286], ["Mo", 4.073, 2.957, 19.974], ["Mo", 1.844, 4.381, 20.64], ["Mo", 4.073, 0.584, 21.301], ["Mo", 1.844, 1.997, 21.981]], "upper_crystal": {"fills_the_heights_above_A": 22.317, "vectors_A": [[4.4559, 0.0, 0.0], [0.0, 5.225, 0.0], [-2.2279, 1.425, 0.6717]], "atoms_A": [["Mo", 1.846, 1.529, 19.294]]}}, "run_times": ["r²SCAN relaxation between two leads, in our DFT code, 2 runs (48 atoms): 47 to 146 s each on 16 vCPUs (AMD EPYC, Intel Xeon 6975P-C).", "r²SCAN relaxation of a bicrystal and its third vector, in our DFT code, 2 runs (152 atoms): 144 to 593 s each on 32 vCPUs (AMD EPYC, AMD EPYC 9755).", "r²SCAN relaxation between two leads, in our DFT code (192 atoms): 409 s on 32 vCPUs (Intel Xeon).", "r²SCAN transmission in our DFT code (288 atoms): 652 s on one H100.", "PBEsol transmission in our DFT code (288 atoms): 499 s on one H100.", "LAK transmission in our DFT code (288 atoms): 652 s on one H100.", "r²SCAN transmission in our DFT code, 2 runs (72 atoms): 1,141 to 2,923 s each on 16 vCPUs (Intel Xeon, Intel Xeon 6975P-C).", "PBEsol transmission in our DFT code, 2 runs (72 atoms): 1,170 to 1,554 s each on 16 vCPUs (AMD EPYC, Intel Xeon).", "LAK transmission in our DFT code, 2 runs (72 atoms): 717 to 2,253 s each on 16 vCPUs (AMD EPYC, Intel Xeon).", "r²SCAN relaxation of a bicrystal and its third vector, in our DFT code, 2 runs (38 atoms): 36 to 142 s each on 16 vCPUs (AMD EPYC, Intel Xeon 6975P-C)."]}